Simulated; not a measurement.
{"formula": "MoRuP", "space_group": "Pnma", "property": "orbital make-up of the electronic states", "method": {"name": "r²SCAN, with Löwdin's projections of the states", "program": "our DFT code", "known_error": "In our tests on 61 crystals, our DFT code and VASP agreed within 0.05 eV on a centre and 1 point on a share nine times in ten, but another choice of orbitals often changes a share by 10 to 60% of itself, and typically moves a centre by 0.1 eV, or by 0.3 for an early metal's d and 0.7 for a metal's p."}, "notes": ["Our DFT code projects the states on free atoms' orbitals, made orthogonal by Löwdin's method, and our own script averages over energy, so counts and shares are approximate.", "A shell's centre is the mean energy of the middle 80% of its filled states, over all its element's atoms, and its marks are the means around their 10% and 90% points. Its count includes its share of the bonds, so a formally empty shell has one too.", "Energies are from the Fermi level, and states are counted down to −12 eV, or −17 for Mo 4d and P 3p. A shell may have gaps between its marks, so its centre is a mean and needn't be a level. Weight in a distant band can pull a mark far out, and the centre too.", "Densities of states are of both spins, and are converged to about 5%, except beside narrow peaks and in dips. Those at the Fermi level are averaged over about 0.1 eV, so beside a steep edge they take in its tail.", "The rest of the states lies in shells that aren't named, such as most elements' outer s, or in no orbital, as between the atoms. Most metals' empty p shells aren't projected on, so their neighbours' counts and shares take in part of that weight.", "The remaining notes are on the crystal's structure and ground state.", "The measured crystal that matches it was made under high pressure, and may be only metastable at normal pressure.", "r²SCAN can give a metal moments that are too large, or that the real one lacks, and can choose the wrong order."], "caution": "The crystal's structure or ground state is in some doubt; see the notes after the results.", "structure": {"cell": {"a": 6.106, "b": 3.817, "c": 6.945}, "sites": [["Mo", "4c", 0.0265, 0.25, 0.1676], ["Ru", "4c", 0.1419, 0.25, 0.5673], ["P", "4c", 0.2606, 0.25, 0.8816]], "relaxed_in": "r²SCAN", "starting_structure": "a measured one from the Crystallography Open Database"}, "values": {"filled_shells": {"Mo 4d": {"electrons_per_atom": 5.3, "centre_eV": -2.82, "lower_mark_eV": -6.8, "upper_mark_eV": -0.5}, "Ru 4d": {"electrons_per_atom": 7.2, "centre_eV": -3.27, "lower_mark_eV": -6.3, "upper_mark_eV": -1.0}, "P 3p": {"electrons_per_atom": 3.4, "centre_eV": -5.67, "lower_mark_eV": -7.4, "upper_mark_eV": -2.4}}, "states_at_the_fermi_level_per_eV_per_atom": 0.41, "mean_states_per_eV_per_atom_in_ranges_from_the_fermi_level": {"−1.5 to 0 eV": 0.76, "−0.3 to 0 eV": 0.4, "0 to 0.3 eV": 0.46, "0 to 1.5 eV": 0.64}, "shares_at_the_fermi_level_percent": {"Mo 4d": 62, "Ru 4d": 28, "P 3p": 4, "the rest": 6}, "states_at_the_fermi_level_per_eV_per_atom_of_its_element": {"Mo 4d": 0.76, "Ru 4d": 0.34, "P 3p": 0.053}}, "ground_state": {"method": "r²SCAN", "program": "our DFT code", "energy_above_hull_meV_per_atom": 0, "magnetic_order": "antiferromagnetic"}, "notes_on_the_results": {"notes": ["Within 1.5 eV of the Fermi level the density of states, per eV and atom and averaged over about 0.1 eV, is highest (1.02) at +1.15 eV. Within 1.5 eV of the Fermi level it is lowest (0.29) at +0.65 eV.", "The remaining notes are on the crystal's structure and ground state.", "Learned potentials relaxed some other structures of this formula and put them higher, and DFT didn't calculate them, so one may still be lower."]}, "run_times": {"this_property": ["Our DFT code, r²SCAN single point with density of states (12 atoms, 270 k-points, 1,870-point k-mesh for the density of states, spin-polarised): 2.1 min on 16 vCPUs (AMD EPYC)."]}}